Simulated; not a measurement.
{"formula": "BaNbO3", "space_group": "Pm-3m", "property": "lattice thermal conductivity", "of": {"temperature_K": 600}, "method": {"name": "the phonons' Boltzmann equation with three-phonon, four-phonon and isotope scattering but none by electrons, and wave-like tunnelling between branches, on forces from r²SCAN", "program": "The DFT code, phono3py 4.13 and FourPhonon 1.3, with our own scripts for the force constants", "known_error": "In our test on six metals, against the lattice's part in published calculations that have the electrons' scattering, three came within 15% and three were about 2 to 4 times too high, and four carbides and nitrides that we checked for their high values were 4 to 9 times too high."}, "notes": ["The crystal is taken as perfectly ordered, and any mixing of its elements on one kind of site, as in a solid solution, would usually lower the conductivity, and greatly if their masses differ widely.", "The conductivity is a mean over directions, for the perfect lattice as it is at 0 K, whether or not that survives to this temperature.", "The force constants were fitted to the forces in 74 randomly displaced supercells, without the long-range forces of Born charges, which need a gap.", "In r²SCAN the crystal has no gap, or one of under 0.1 eV. Heat that electrons carry, which is most of a good metal's, is left out, and so is their scattering of phonons. In our test, InAs, InSb and black phosphorus, whose calculated gaps are under 0.1 eV, came within 13% of their measured conductivities. Cu, TiC and θ-TaN came within 15% of the lattice's part in published calculations that have that scattering, but W was 4 times as high. Al was about 2 to 3.5 times as high as published even without it.", "The strongest bonds set the cubic forces' share, which says little of a loosely held atom.", "The carriers' medians are weighted by the heat that each mode carries, and that of the free path needn't be the product of the other two. These medians follow whichever modes still carry the heat, so more scattering can raise them.", "Branches are counted from the lowest at each wavevector.", "The phonons' mesh has 2,197 wavevectors, and a listed mode's share of the heat is that of all its equivalent wavevectors together. The modes nearest Γ also stand for the longer waves that the mesh misses, so their shares, and those of the lowest frequencies, depend on the mesh.", "Tunnelling between branches is in the conductivity, and is left out of the shares of the heat and of the medians. Tunnelling isn't calculated again for any figure in grains, with one isotope or without four-phonon scattering.", "The grains' walls are taken to scatter every phonon.", "The heat capacity and the diffusivity too are the vibrations' alone.", "The supercells' electrons are smeared by 0.2 eV, which weakens any anomaly that comes from the Fermi surface.", "Wavevectors q are in the reciprocal axes of the conventional cell."], "values": {"conductivity_W_per_m_K": 5.6, "isotopically_pure_conductivity_W_per_m_K": 5.6, "conductivity_in_100_nm_grains_W_per_m_K": 4.3, "lattice_thermal_diffusivity_mm2_per_s": 2.0, "isochoric_heat_capacity_MJ_per_m3_K": 2.84, "heat_carriers": {"median_free_path_nm": 8.3, "median_speed_km_per_s": 3.2, "median_lifetime_ps": 4.3, "percent_of_heat_capacity_that_carries_half_the_heat": 2.4}, "frequency_below_which_heat_is_carried_cm-1": {"50%": 88, "90%": 379}, "percent_of_heat_by_frequency_cm-1": {"0 to 50": 24, "50 to 100": 29, "100 to 150": 5, "150 to 200": 16, "200 to 250": 7, "250 to 300": 4, "300 to 350": 2, "350 to 400": 5, "400 to 450": 3, "over 450": 4}, "percent_of_heat_by_branch": {"1": 20, "2": 16, "3": 21, "4": 8, "5": 10, "6": 6, "7 to 15": 20}, "modes_that_carry_the_most_heat": [{"branch": 3, "at": "q = (1/13, 1/13, 0)", "equivalent_wavevectors": 12, "frequency_cm-1": 56, "speed_km_per_s": 5.8, "lifetime_ps": 21, "percent_of_heat": 7.0}, {"branch": 3, "at": "q = (1/13, 0, 0)", "equivalent_wavevectors": 6, "frequency_cm-1": 43, "speed_km_per_s": 6.3, "lifetime_ps": 22, "percent_of_heat": 4.8}, {"branch": 1, "at": "q = (1/13, 1/13, 0)", "equivalent_wavevectors": 12, "frequency_cm-1": 31, "speed_km_per_s": 3.5, "lifetime_ps": 34, "percent_of_heat": 3.8}, {"branch": 1, "at": "q = (2/13, 1/13, 0)", "equivalent_wavevectors": 24, "frequency_cm-1": 48, "speed_km_per_s": 3.2, "lifetime_ps": 22, "percent_of_heat": 3.4}, {"branch": 1, "at": "q = (1/13, 0, 0)", "equivalent_wavevectors": 6, "frequency_cm-1": 22, "speed_km_per_s": 3.5, "lifetime_ps": 43, "percent_of_heat": 3.0}, {"branch": 2, "at": "q = (1/13, 0, 0)", "equivalent_wavevectors": 6, "frequency_cm-1": 22, "speed_km_per_s": 3.5, "lifetime_ps": 43, "percent_of_heat": 3.0}, {"branch": 3, "at": "q = (1/13, 1/13, 1/13)", "equivalent_wavevectors": 8, "frequency_cm-1": 67, "speed_km_per_s": 5.5, "lifetime_ps": 13, "percent_of_heat": 2.2}, {"branch": 2, "at": "q = (1/13, 1/13, 0)", "equivalent_wavevectors": 12, "frequency_cm-1": 36, "speed_km_per_s": 3.6, "lifetime_ps": 16, "percent_of_heat": 2.1}], "heat_capacity_weighted_anharmonic_linewidth_percent_of_frequency": 3.0, "cubic_forces_at_classical_thermal_displacements_percent_of_harmonic": 18, "four_phonon_percent_of_heat_carrying_phonons_scattering": 6, "tunnelling_percent_of_conductivity": 4}, "structure": {"cell": {"a": 4.1}, "sites": [["Ba", "1a", 0, 0, 0], ["Nb", "1b", 0.5, 0.5, 0.5], ["O", "3c", 0, 0.5, 0.5]], "relaxed_in": "r²SCAN", "starting_structure": "a calculated one from the Materials Project"}, "ground_state": {"method": "r²SCAN", "program": "dft", "energy_above_hull_meV_per_atom": 0, "magnetic_order": "none"}, "notes_on_the_results": {"notes": ["The conductivity would be 7% higher without four-phonon scattering, and 1% lower in the relaxation-time approximation.", "Our own correction for the longest sound waves, which phono3py's mesh samples poorly, gives 10% of the conductivity.", "A separate calculation of its harmonic spectrum, by frozen waves, found no imaginary mode at its own wavevectors."]}, "run_times": {"this_property": ["Drawing of randomly displaced supercells: 1 s on 4 vCPUs (AMD EPYC).", "r²SCAN single point, 74 runs: from 6 s (20 atoms, 4×4×4 k-mesh) to 58 s (30 atoms, 120 k-points) on 16 vCPUs, summing to 26 min.", "r²SCAN single point, 4 runs (20 atoms, 54 k-points): 14 to 46 s each on 4 vCPUs, summing to 1.9 min.", "phono3py and FourPhonon, phonon Boltzmann transport with three-phonon scattering and randomly sampled four-phonon processes, after a fit of force constants to given forces (5 atoms, 2,197 three-phonon q-points): 82 s on 16 vCPUs (AMD EPYC).", "Together these used 7.4 vCPU-hours."]}}